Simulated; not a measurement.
{"formula": "ScZr2Zn", "space_group": "Immm", "property": "Bader charges", "method": {"name": "r²SCAN, with Bader's analysis of the density", "program": "our DFT code", "known_error": "In our tests on over 100 crystals, our DFT code's and VASP's mean charges of an element differed by 0.01 e in the median, and by about 0.3 e at most, in perchlorates, where our DFT code's match a calculation with all the electrons."}, "notes": ["A Bader charge is not an oxidation state: in a salt it's usually smaller, and in an alloy it also counts how the atoms share the space.", "Our own script averages the atoms' charges, and gives any maximum of the density on a bond between two like atoms of a non-metal or metalloid to those atoms.", "Electrons between the atoms, as in an electride, count as an atom's unless the density has a maximum there."], "structure": {"cell": {"a": 3.345, "b": 4.845, "c": 10.493}, "sites": [["Sc", "2a", 0, 0, 0], ["Zr", "4j", 0.5, 0, 0.2832], ["Zn", "2c", 0.5, 0.5, 0]], "relaxed_in": "r²SCAN", "starting_structure": "a calculated one from the Alexandria database"}, "values": {"mean_charges_e": {"Sc": 1.35, "Zr": 0.1, "Zn": -1.55}, "mean_basin_volumes_Å3": {"Sc": 13.6, "Zr": 23.3, "Zn": 24.9}}, "ground_state": {"method": "r²SCAN", "program": "our DFT code", "energy_above_hull_meV_per_atom": 79, "magnetic_order": "none"}, "run_times": {"this_property": ["Our DFT code, r²SCAN single point with Bader charges (4 atoms, 2,560 k-points): 27 s on 4 vCPUs (Intel Xeon)."]}}